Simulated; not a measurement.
{"formula": "MnScPaO6", "space_group": "P312", "property": "refractive index and optical absorption", "method": {"name": "r²SCAN+U by independent particles, moved to HSE06's gap, without excitons, local fields, phonons or spin–orbit coupling", "program": "dft", "known_error": "We have no test on magnets, and in our tests on 54 other crystals with direct gaps over 1.2 eV, it missed the refractive index measured below the gap by 3% on average."}, "notes": ["In a magnet one shift for all transitions is crude, and those within an ion's own shell, which colour many such crystals, are missing. If p, d or f levels of Pa form a band edge, spin–orbit coupling mixes them, which can brighten a weak or forbidden transition, though not one that parity forbids. r²SCAN+U misplaces the f levels of Pa, so the transitions from or to them are unreliable.", "The onsets share the error of HSE06's gap. In our tests on 44 magnetic insulators of 3d metals, HSE06 missed the measured gap, mostly an edge of absorption, by 0.7 eV on average, and was usually too wide.", "The remaining notes are on the crystal's structure and ground state.", "Few compounds of Pa have been made, so a missing competing phase is likelier than usual.", "In our tests on oxides, the gap in r²SCAN with a U missed measured ones by 0.5 eV on average, and was about as often too wide as too narrow.", "r²SCAN+U can choose the wrong magnetic order, or give one to a crystal that really has none."], "values": {"refractive_index_at_long_wavelengths": 2.27, "electronic_permittivity": 5.17, "refractive_index_at_589_nm": 2.37, "refractive_index_at_589_nm_by_polarisation": {"across c": 2.37, "along c": 2.36}, "birefringence_at_long_wavelengths": 0.013, "birefringence_at_589_nm": 0.012, "abbe_number": 18, "onset_of_direct_absorption_at_1_per_μm_eV": 3.79, "onset_above_band_gap_eV": 0.17, "onset_of_direct_absorption_at_10_per_μm_eV": 3.93, "direct_absorption_at_589_nm_per_μm": 0, "efficiency_of_an_ideal_solar_cell_0.5_μm_thick_by_direct_absorption_percent": 0.3}, "structure": {"cell": {"a": 5.114, "c": 4.757}, "sites": [["Mn", "1a", 0, 0, 0], ["Sc", "1c", "1/3", "2/3", 0], ["Pa", "1f", "2/3", "1/3", 0.5], ["O", "6l", 0.3078, 0.0002, 0.7719]], "relaxed_in": "r²SCAN+U (U = 1.7 eV on Mn)", "starting_structure": "a calculated one from the Alexandria database"}, "ground_state": {"method": "r²SCAN+U", "program": "dft", "energy_above_hull_meV_per_atom": 54, "magnetic_order": "antiferromagnetic"}, "notes_on_the_results": {"notes": ["Every transition is moved up by 1.19 eV, which makes the least direct gap 3.75 eV, as in HSE06. The band gap in HSE06 is 3.62 eV, and without phonons nothing is absorbed between the two.", "The transition across r²SCAN+U's least direct gap is weak: its Kane energy 2|p|²/m is 0.08 eV, as a mean over polarisations (0.12 across c and 0.00 along c). That is summed over the 2 transitions within about 0.03 eV of the lowest. The first transition at that point whose mean Kane energy is 1 eV or more lies 1.99 eV higher.", "The polarisations' onsets lie close together: their spread, from where one reaches 1 per μm to where all do, is 0.02 eV.", "Up to 11 eV, the mean ε₂, smoothed by 0.1 eV, has peaks of 7.2 at 5.5 eV, 5.8 at 6.8 eV and 4.4 at 10.5 eV."]}, "run_times": {"this_property": ["HSE06 single point with band energies (18 atoms, 48 k-points, bands at 4 k-points, spin-polarised): 4.1 min on 16 vCPUs (Intel Xeon).", "r²SCAN+U single point with independent-particle optics, 2 runs (18 atoms, 256 k-points, spin-polarised): 40 s (1 k-point for the optics, 72 empty bands) and 11 min (94 empty bands, k·p interpolation between the k-points) on 16 vCPUs (Intel Xeon).", "Together these used 4.1 vCPU-hours."]}}